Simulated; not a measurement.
{"formula": "Be2Sn2AsP3", "space_group": "C2", "property": "surface energy and band edges", "of": {"face": "(1 0 0)", "terminations": ["BeSn, with 2 P at 1.35 Å beneath it as cut", "AsP, with BeSn at 1.40 Å beneath it as cut"]}, "method": {"name": "r²SCAN on a slab", "program": "dft"}, "notes": ["The cut breaks 3.4 Be–As (2.28 Å), 3.4 Be–P (2.19 Å), 3.4 Sn–As (2.59 Å) and 3.4 Sn–P (2.52 Å) bonds per nm², for the two new faces together.", "The slab's two sides differ, so its energy and stress are their means, and any pair of numbers is in the order of the terminations.", "The slab is bare and stoichiometric. A learned potential (PET-OMat) chose its cut.", "The values leave out spin–orbit coupling."], "caution": "Some of these results are doubtful; see the notes after them.", "values": {"mean_surface_energy_J_per_m2": null, "ionisation_energy_eV": null, "electron_affinity_eV": null}, "structure": {"cell": {"a": 12.241, "b": 5.459, "c": 5.459, "beta": 116.31}, "sites": [["Be", "4c", 0.1285, 0, 0.3872], ["Sn", "4c", 0.1259, 0.5118, 0.872], ["As", "2a", 0, 0.2001, 0], ["P", "2b", 0, 0.8081, 0.5], ["P", "4c", 0.2499, 0.2562, 0.7005]], "relaxed_in": "r²SCAN", "starting_structure": "a calculated one from the Open Quantum Materials Database", "slab": {"atoms": 32, "thickness_A": 21.9, "surface_cell": {"a": 5.46, "b": 5.46, "gamma": 90.0}}}, "ground_state": {"method": "r²SCAN", "program": "dft", "energy_above_hull_meV_per_atom": 6, "magnetic_order": "none"}, "notes_on_the_results": {"notes": ["As cut, the slab has an electric field inside, from a polar cut or from charge that passes between its sides, and it wasn't relaxed. Another termination of this face needn't have one. Such a field tilts a slab's levels, and makes its energy depend on its thickness. So its figures are unreliable, and none is given as a value.", "The remaining notes are on the crystal's structure and ground state.", "At its size, the gap in r²SCAN is typically 20 to 40% too narrow, by our tests, and can be under half the real one."], "on_the_method": {"known_error": "None applies, since it gives no value."}}, "run_times": {"this_property": ["The learned potential PET-OMat, first guess at the structure, which DFT may not use (8 atoms): 11 s on 4 vCPUs (AMD EPYC).", "The learned potential PET-OMat, screening and relaxations of candidate slabs, 5 runs (at most 128 atoms): from 63 s (1 face) to 7.2 min (15 faces) on 16 vCPUs (AMD EPYC), summing to 13 min.", "r²SCAN single point, 30 runs: from 11 s (16 atoms, 126 k-points) to 5.0 min (80 atoms, 54 k-points, cell with vacuum) on 16 vCPUs (AMD EPYC), summing to 26 min.", "r²SCAN single point, 8 runs: from 10 s (8 atoms, 60 k-points) to 64 s (24 atoms, 9 k-points, cell with vacuum) on 4 vCPUs (AMD EPYC), summing to 4.2 min.", "r²SCAN relaxation in a fixed cell, 10 runs (cell with vacuum): from 16 s (24 atoms, 9 k-points, 5 steps) to 2.2 min (80 atoms, 10 k-points, 7 steps) on 16 vCPUs (AMD EPYC), summing to 9.5 min.", "r²SCAN single point with band energies, 5 runs (cell with vacuum): from 72 s (40 atoms, 25 k-points, bands at 20 k-points) to 2.5 min (80 atoms, 18 k-points, bands at 18 k-points) on 16 vCPUs (AMD EPYC), summing to 9.4 min.", "r²SCAN single point with band energies, 2 runs (8 atoms, bands at 1 k-point): 8 s (50 k-points) and 11 s (5×5×5 k-mesh) on 4 vCPUs (AMD EPYC).", "HSE06 single point with band energies (8 atoms, 5×5×5 k-mesh, bands at 4 k-points): 34 s on 16 vCPUs (AMD EPYC).", "HSE06 single point, 5 runs (cell with vacuum): from 3.4 min (24 atoms, 9 k-points) to 39 min (48 atoms, 6 k-points) on 16 vCPUs (AMD EPYC), summing to 88 min.", "Together these used 39 vCPU-hours.", "These runs were for 8 cuts of its faces together."]}}